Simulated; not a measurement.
{"formula": "Mn", "space_group": "C2/m", "property": "Bader charges", "method": {"name": "r²SCAN, with Bader's analysis of the density", "program": "our DFT code", "known_error": "In our tests on over 100 crystals, our DFT code's and VASP's mean charges of an element differed by 0.01 e in the median, and by about 0.3 e at most, in perchlorates, where our DFT code's match a calculation with all the electrons."}, "notes": ["A Bader charge is not an oxidation state: in a salt it's usually smaller, and in an alloy it also counts how the atoms share the space.", "Our own script averages the atoms' charges, and gives any maximum of the density on a bond between two like atoms of a non-metal or metalloid to those atoms.", "Electrons between the atoms, as in an electride, count as an atom's unless the density has a maximum there.", "The remaining notes are on the crystal's structure and ground state.", "r²SCAN can give a metal moments that are too large, or that the real one lacks, and can choose the wrong order.", "r²SCAN's large moments on Mn made several metals' volumes over 5% too large in our tests."], "structure": {"cell": {"a": 4.599, "b": 2.877, "c": 6.891, "beta": 104.79}, "sites": [["Mn", "2a", 0, 0, 0], ["Mn", "4i", 0.2631, 0, 0.6663]], "relaxed_in": "r²SCAN", "starting_structure": "a calculated one from the Alexandria database"}, "values": {"mean_charges_e": {"Mn": 0.0}, "mean_basin_volumes_Å3": {"Mn": 14.7}}, "ground_state": {"method": "r²SCAN", "program": "our DFT code", "energy_above_hull_meV_per_atom": 8, "magnetic_order": "antiferromagnetic"}, "notes_on_the_results": {"notes": ["The remaining notes are on the crystal's structure and ground state.", "The crystal's relaxation began in space group R-3m with 3 atoms in the primitive cell, and didn't keep that symmetry.", "Another structure of this formula, in space group Im-3m, lies 8 meV per atom below the crystal."]}, "run_times": {"this_property": ["Our DFT code, r²SCAN single point with Bader charges (6 atoms, 968 k-points, spin-polarised): 18 s on 16 vCPUs (AMD EPYC)."]}}